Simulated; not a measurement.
{"formula": "Ra2InSbO6", "space_group": "Fm-3m", "property": "Mössbauer parameters", "of": {"nucleus": "121Sb"}, "method": {"name": "r²SCAN", "program": "dft", "known_error": "In our tests its isomer shifts missed 16 measured ones by 0.5 mm/s on average, and its quadrupole couplings missed 83 measured ones of various elements, three of them Sb's, by 10% in the median."}, "notes": ["The parameters are for atoms at rest. Velocities are for the γ ray of 37.13 keV.", "The isomer shift is against InSb, from the density at the nucleus by a straight line that is fitted to the measured shifts of 16 sites. In our tests that line put InSb itself at +0.47 mm/s, and not at zero. How well it ranks similar crystals hasn't been tested.", "The values leave out spin–orbit coupling.", "The remaining notes are on the crystal's structure and ground state.", "Nearly all the compounds of Ra from which the hull is built are copies of like elements' compounds, so a missing competing phase is likelier than usual.", "The gap of an oxide of Zn, Cd, In or tetravalent Sn in r²SCAN is often half the real one."], "structure": {"cell": {"a": 8.392}, "sites": [["Ra", "8c", 0.25, 0.25, 0.25], ["In", "4a", 0, 0, 0], ["Sb", "4b", 0.5, 0.5, 0.5], ["O", "24e", 0.2607, 0, 0]], "relaxed_in": "r²SCAN", "starting_structure": "a guess, made by putting other elements into another crystal's structure, with its cell estimated from like compounds, by learned potentials and a fit to DFT's volumes"}, "values": {"sites": {"Sb": {"isomer_shift_mm_per_s": 8.0, "quadrupole_coupling_mm_per_s": 0}}}, "ground_state": {"method": "r²SCAN", "program": "dft", "energy_above_hull_meV_per_atom": 0, "magnetic_order": "none"}, "notes_on_the_results": {"notes": ["By Löwdin's projections, Sb's valence shell holds 0.93 s and 1.78 p electrons. These counts move charge from anions to cations, so they compare only between sites with like neighbours, and to about 0.03 electron. In a few test crystals an s electron was worth about −19 mm/s of shift, and a p electron +1."]}, "run_times": {"this_property": ["r²SCAN single point with electric field gradients (10 atoms, 7×7×7 k-mesh): 11 s on 4 vCPUs (Intel Xeon).", "r²SCAN single point (10 atoms, 7×7×7 k-mesh): 13 s on 4 vCPUs (Intel Xeon).", "Together these used 96 vCPU-seconds."]}}